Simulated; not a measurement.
{"guest": "W", "face": "PtSi(011)", "about": "W in place of Pt, from the face inwards. That bears on whether it gathers at the face of a growing film of PtSi, or is buried in it. The face was cut from the crystal with a = 5.66, b = 3.63, c = 5.97 Å, with Si outermost.", "method": "Plane-wave PAW DFT in VASP 6.6.1, with its usual datasets at 450 eV. rev-vdW-DF2 made the structures, from the proposals of the learned potential PET-MAD. RPBE, BEEF-vdW and r²SCAN+rVV10 are single points on those, with all lengths scaled to each one's own lattice. The face is an ideal one, in a small cell with no other defect, and energies are electronic unless they say otherwise. The slab is Pt32Si32, 11.3 Å thick with its lowest 20 atoms held, in a cell of 0.79 nm² by 24.9 Å. Its k-mesh is 3×3 for structures and 4×4 shifted for energies, which are extrapolated from a Gaussian smearing of 0.2 eV, and have a dipole correction. The slab's runs have no spin, and each state was tested for a magnet from one start in rev-vdW-DF2. As the clean slab relaxed, an atom moved by 0.34 Å from the ideal cut. Against rev-vdW-DF2's, lengths are +0.7% in RPBE, +0.5% in BEEF-vdW, -0.5% in r²SCAN+rVV10. The guest is counted from solid W, and the atom that it replaces from solid Pt, which needn't be in equilibrium with this compound.", "search": "One Pt atom was replaced in each of 2 of its planes. At each site, PET-MAD relaxed 32 starts up to 1.5 Å off the site, and DFT the lowest one or two that stayed within 2.4 Å of it and left the other atoms on theirs. Any structure in which whole planes of the film had slid was set aside, even if lower, since these values are for the unfaulted film. The guest may be lower between the atoms, on top of the face, or where a neighbour has filled the site, none of which is sought here, and nor is any barrier.", "known_errors": ["Our check against measurements, mostly quoted ones, had only lone atoms in pure metals, with no halogen and only two on a lattice site. It added the interstitials' zero-point energies. For the deepest H's energy against the enthalpy of solution in the bulk, in 14 cases (H), rev-vdW-DF2 was off by a mean 0.11 eV (24% of their mean size), and by 21% in the changes between them, which met our mark. The first figure is 42% in RPBE, 52% in BEEF-vdW and 23% in r²SCAN+rVV10. For the face's state against the deepest, beside the enthalpy of segregation, in 15 cases (C, S, Si and H), rev-vdW-DF2 was off by a mean 0.29 eV (23% of their mean size), and by 56% in the changes between them, which missed our mark. The first figure is 25% in RPBE, 25% in BEEF-vdW and 30% in r²SCAN+rVV10. Those on a lattice site were off by 0.70 eV (50%) and 0.75 eV (79%), against measurements that we had marked beforehand as weak.", "In random samples, the differences between a case's states and tops moved by a mean 0.01 eV (1% of their mean size) and at most 0.10 eV, in 174 cases, with two more k-points each way in rev-vdW-DF2. Lone atoms' formation energies then moved by a mean 0.01 eV (1% of their mean size) and at most 0.14 eV, in 171 cases. The Bader charges' grid wasn't tested.", "Our DFT code, a second code with its own datasets, differed on the energies between states and tops by a mean 0.02 eV (1% of their mean size) and at most 0.14 eV, in 122 cases, and in r²SCAN+rVV10 by a mean 0.02 eV (1% of their mean size) and at most 0.15 eV, in 122 cases. It didn't repeat the formation energies.", "On lattice sites, a larger slab moved those differences in rev-vdW-DF2 by a mean 0.11 eV (13% of their mean size) and at most 0.53 eV, in 18 cases, and the formation energies by a mean 0.09 eV (5% of their mean size) and at most 0.59 eV, in 20 cases.", "Between the atoms, a larger slab moved those differences in rev-vdW-DF2 by a mean 0.08 eV (4% of their mean size) and at most 0.37 eV, in 9 cases, and the formation energies by a mean 0.05 eV (4% of their mean size) and at most 0.20 eV, in 9 cases.", "With three times the starts, on the same potential, 1 of 119 states and 1 of 15 tops were new or over 0.05 eV lower."], "sites": [{"site_under_the_outermost_atoms_Å": 1.0, "the_guest_lies": "in the site", "formation_energy_eV": {"rev-vdW-DF2": 2.09, "RPBE": 2.12, "BEEF-vdW": 2.07, "r²SCAN+rVV10": 2.17, "range": "0.10 eV, 5% of their mean size", "signs": "agree"}, "energy_over_that_at_4.0_Å_eV": {"rev-vdW-DF2": 0.61, "RPBE": 0.62, "BEEF-vdW": 0.65, "r²SCAN+rVV10": 0.59, "range": "0.06 eV, 10% of their mean size", "signs": "agree"}, "in_rev-vdW-DF2": {"move_off_the_site_Å": 0.23, "height_over_the_clean_face's_outermost_atoms_Å": -0.74, "nearest_neighbours_Å": {"Si": [2.43, 2.44, 2.44, 2.51, 2.56], "Pt": [2.92, 2.92, 2.94]}, "bader_charge_e": 0.21, "largest_move_of_a_film_atom_Å": 0.15, "it_and_its_neighbours_Å": "W 0.00 0.00 -0.74; Si 1.00 -2.12 -0.09; Si -2.29 -0.53 -0.08; Si -0.37 -1.04 -2.92; Si 2.17 -0.61 -1.83; Si 0.02 2.27 -1.92; Pt 2.29 1.76 -1.19; Pt -2.28 1.75 -1.25; Pt -1.31 -2.60 -1.11"}}, {"site_under_the_outermost_atoms_Å": 4.0, "the_guest_lies": "in the site", "formation_energy_eV": {"rev-vdW-DF2": 1.48, "RPBE": 1.5, "BEEF-vdW": 1.42, "r²SCAN+rVV10": 1.58, "range": "0.16 eV, 11% of their mean size", "signs": "agree"}, "in_rev-vdW-DF2": {"move_off_the_site_Å": 0.2, "height_over_the_clean_face's_outermost_atoms_Å": -3.82, "nearest_neighbours_Å": {"Si": [2.44, 2.47, 2.5, 2.5, 2.55, 2.62], "Pt": [2.9, 2.93]}, "bader_charge_e": 0.26, "largest_move_of_a_film_atom_Å": 0.16, "it_and_its_neighbours_Å": "W 0.00 0.00 -3.82; Si 0.03 2.32 -3.08; Si 2.34 -0.46 -3.18; Si 0.96 0.58 -6.05; Si 0.99 -1.95 -5.03; Si -2.18 -0.46 -5.06; Si -0.89 -1.54 -1.90; Pt -1.29 -2.57 -4.19; Pt -2.25 1.85 -4.14"}}], "run_times": ["rev-vdW-DF2 single points on a crystal at several volumes in VASP, 3 runs (1 to 8 atoms): 353 to 790 s each on 16 vCPUs (AMD EPYC, Intel Xeon).", "RPBE single points on a crystal at several volumes in VASP, 3 runs (1 to 8 atoms): 21 to 208 s each on 16 vCPUs (AMD EPYC).", "BEEF-vdW single points on a crystal at several volumes in VASP, 3 runs (1 to 8 atoms): 228 to 862 s each on 16 vCPUs (AMD EPYC, Intel Xeon).", "r²SCAN+rVV10 single points on a crystal at several volumes in VASP, 3 runs (1 to 8 atoms): 94 to 845 s each on 16 vCPUs (AMD EPYC).", "a search with the learned potential PET-MAD, 3 runs (64 atoms): 55 to 79 s each on 16 vCPUs (AMD EPYC).", "rev-vdW-DF2 relaxation of a slab in VASP, with the learned potential PET-MAD choosing the steps, 4 runs (64 atoms): 622 to 879 s each on 16 vCPUs (AMD EPYC).", "rev-vdW-DF2 single point on a slab in VASP, with Bader's charges by critic2, 3 runs (64 atoms): 338 to 867 s each on 16 vCPUs (AMD EPYC).", "RPBE, BEEF-vdW and r²SCAN+rVV10 single points on a slab in VASP, 3 runs (64 atoms): 1,931 to 3,215 s each on 16 vCPUs (AMD EPYC, Intel Xeon).", "rev-vdW-DF2 test for spin in VASP, 3 runs (64 atoms): 1,245 to 4,531 s each on 16 vCPUs (AMD EPYC, Intel Xeon)."]}